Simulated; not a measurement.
{"material": "In on Si(111)", "family": "semiconductors under one contact", "design": {"semiconductor": "Si", "face": "(111)", "contact": "In"}, "name": "In on Si(111)", "semiconductor": "Si", "semiconductor_face": "(111)", "contact": "In", "contact_structure": "body-centred tetragonal", "contact_space_group": "I4/mmm", "spin": "none, so any magnetic order is left out", "terminating_element": null, "segregated_element": null, "method": "Periodic cells of alternating semiconductor and contact, each with two interfaces and its own orientation of the contact, which takes the strain. The learned potential PET-MAD chose each cell's endings and arrangement. Our DFT code then relaxed all but the semiconductor's middle in r²SCAN (PAW, 480 eV). A barrier joins r²SCAN's Fermi level to the bulk's HSE06 band edges through the electrostatic potential in that middle, with spin–orbit coupling in the valence edge. It and the interface energy are means of the cell's two interfaces. The interface energy is against the bulk semiconductor and the strained contact, whose strain energy is the learned potential's, at the chemical potentials given, and against the pure element for any added atoms. A relaxation has settled once its forces are under 0.12 eV/Å and the next step promises under 0.03 eV, or once they are under 0.35 eV/Å and two steps have gained under 0.03 eV.", "check_against_measurements": {"summary": "The calculated electron barriers were compared with 84 published values, for cleanly laid metals and a few silicides on 16 semiconductors, and their difference between two semiconductors under one contact was 0.42 eV off (root mean square), or 0.38 eV without two partly finished cases. Diamond, SiC, GaN and ZnO were then set aside, as their barriers had been 0.6 to 1.2 eV off in separate checks of changing the contact, and on the other eleven it was 0.30 eV off, against 0.58 eV for predicting none, with barriers that were 0.16 eV too low on average, and nearly 0.4 eV on ZnS, ZnTe and CdTe. The difference between two contacts on one III–V crystal was worse than predicting none, and so was that between two nitrides or other such compounds on Si or Ge. On Ge, counting a later comparison, six of the seven contacts that were calculated under 0.35 eV measure 0.49 to 0.60. The ordered alloys, InAs, GaSb, AlSb, AlP, BP, BAs, BeTe, CdSe, the polar faces of CdS, compound contacts on any of these but Si and Ge, hole barriers, interface energies and the effect of changing the face are unchecked.", "properties": {"electron barrier": {"bar": "missed, with an error in a change of 0.42 eV, against a bar of 0.40 and 1.50 for predicting no change, once two partly finished cases are counted", "least_change_taken_as_resolved": "0.45 eV"}}, "failed": {"a barrier's change between two contacts on one III–V crystal": "an error in a change of 0.22 eV, against a bar of 0.40 and 0.17 for predicting no change", "a barrier's change between two nitrides or other such compounds on Si or Ge": "an error in a change of 0.36 eV, against a bar of 0.40 and 0.26 for predicting no change"}}, "notes": ["every interface is clean and at 0 K; the search lets the outer 3 to 4 Å of each crystal mix, which for a reactive metal can take up most or all of the contact, as that may be only 11 Å thick", "the search is short and can miss the lowest arrangement, and the barriers have no image lowering or band bending", "VASP supplied the band edges' small steps from the k-mesh to the true extrema, and the spin–orbit shift", "the k-mesh is shifted to leave out the zone's centre, so states at a band's very edge aren't sampled; a negative barrier means that the Fermi level lies in the band, and its size is rough"], "electron_barrier_eV": 0.73, "hole_barrier_eV": 0.38, "hse06_band_gap_eV": 1.12, "interface_energy_J_per_m2": 0.42, "values_are": "means over the cells", "cells_without_a_result": 0, "barrier_standard_error_eV": 0.07, "barrier_standard_error_is": "from the 0.14 eV by which such a contact's cells usually scatter", "chemical_potentials_against_the_elements_eV": {"Si": 0.0, "In": 0.0}, "cells": [{"contact_face": "(101)", "contact_strains_percent": [2.7, -3.2], "area_angstrom2": 38.4, "formula": "In20Si48", "electron_barrier_eV": 0.71, "hole_barrier_eV": 0.41, "interface_energy_J_per_m2": 0.39, "k_mesh": [6, 6, 1], "largest_force_eV_per_angstrom": 0.096, "relaxation_settled": true, "thickest_mixed_layer_angstrom": 0.0, "contact_atoms": 20, "contact_atoms_over_3.6_angstrom_from_the_semiconductors": 14, "structure_from_the_learned_potential": {"lattice_angstrom": [[0.0, 6.662, 0.0], [-5.77, -3.331, 0.0], [-2.045, 1.994, 39.514]], "species": ["In", "In", "In", "In", "In", "In", "Si", "Si", "Si", "Si", "Si", "Si", "Si", "Si", "Si", "Si", "Si", "Si", "Si", "Si", "Si", "Si", "Si", "Si", "Si", "Si", "Si", "Si", "Si", "Si", "Si", "Si", "Si", "Si", "Si", "Si", "Si", "Si", "Si", "Si", "Si", "Si", "Si", "Si", "Si", "Si", "Si", "Si", "Si", "Si", "Si", "Si", "Si", "Si", "In", "In", "In", "In", "In", "In", "In", "In", "In", "In", "In", "In", "In", "In"], "cartesian_positions_angstrom": [[-3.316, -2.079, -15.88], [-5.872, 0.555, -15.869], [-2.3, 1.518, -15.843], [0.17, 1.737, -13.974], [-1.59, 5.919, -13.994], [-4.33, 2.322, -13.973], [0.028, 2.203, -11.398], [-1.899, 5.579, -11.406], [-3.859, 2.222, -11.4], [-3.833, 0.003, -10.617], [-1.911, 3.336, -10.668], [-5.758, 3.334, -10.554], [-3.838, 0.002, -8.252], [-1.915, 3.334, -8.283], [-5.762, 3.332, -8.214], [-5.766, 1.104, -7.461], [-3.831, 4.442, -7.462], [-1.92, 1.119, -7.462], [-1.923, 1.11, -5.104], [-3.846, -2.221, -5.104], [0.0, 4.442, -5.104], [0.0, 2.221, -4.318], [-1.923, -1.11, -4.318], [-3.846, 2.221, -4.318], [0.0, 2.221, -1.963], [-1.923, -1.11, -1.963], [-3.846, 2.221, -1.963], [-3.846, 0.0, -1.178], [0.0, 6.662, -1.178], [-1.923, 3.331, -1.178], [-3.846, 0.0, 1.178], [0.0, 6.662, 1.178], [-1.923, 3.331, 1.178], [-1.923, 1.11, 1.963], [-3.846, -2.221, 1.963], [0.0, 4.442, 1.963], [-1.923, 1.11, 4.318], [-3.846, -2.221, 4.318], [0.0, 4.442, 4.318], [0.0, 2.221, 5.104], [-1.923, -1.11, 5.104], [-3.846, 2.221, 5.104], [-3.853, 2.218, 7.462], [-5.776, -1.113, 7.457], [-1.93, 5.55, 7.468], [-3.858, -0.003, 8.249], [-5.774, 3.332, 8.252], [-1.928, 3.323, 8.25], [-3.86, -0.007, 10.614], [-5.786, 3.327, 10.616], [-1.932, 3.327, 10.614], [-3.854, -2.23, 11.397], [-0.011, 4.442, 11.406], [-1.945, 1.103, 11.403], [-3.378, -2.116, 13.969], [-0.342, 4.796, 13.989], [-2.091, 0.635, 13.982], [-1.823, 2.793, 15.872], [-5.39, 3.724, 15.851], [-4.394, 0.125, 15.882], [-0.948, 4.099, 18.431], [-3.878, 2.357, 18.216], [-1.075, 0.58, 18.461], [-3.839, -0.983, 18.587], [-5.972, 2.256, 21.245], [-3.095, 3.753, 20.97], [-6.068, -1.08, 20.946], [-3.13, 0.603, 21.168]]}, "structure_relaxed_in_r2scan": {"lattice_angstrom": [[0.0, 6.662, 0.0], [-5.77, -3.331, 0.0], [-2.118, 1.986, 39.432]], "species": ["In", "In", "In", "In", "In", "In", "Si", "Si", "Si", "Si", "Si", "Si", "Si", "Si", "Si", "Si", "Si", "Si", "Si", "Si", "Si", "Si", "Si", "Si", "Si", "Si", "Si", "Si", "Si", "Si", "Si", "Si", "Si", "Si", "Si", "Si", "Si", "Si", "Si", "Si", "Si", "Si", "Si", "Si", "Si", "Si", "Si", "Si", "Si", "Si", "Si", "Si", "Si", "Si", "In", "In", "In", "In", "In", "In", "In", "In", "In", "In", "In", "In", "In", "In"], "cartesian_positions_angstrom": [[-3.295, -2.261, -15.761], [-5.948, 0.652, -15.84], [-2.33, 1.513, -15.798], [0.206, 1.767, -14.007], [-1.662, 5.984, -13.989], [-4.424, 2.286, -13.916], [0.027, 2.209, -11.41], [-1.915, 5.591, -11.397], [-3.863, 2.223, -11.373], [-3.84, 0.002, -10.608], [-1.906, 3.34, -10.683], [-5.764, 3.342, -10.56], [-3.837, -0.001, -8.244], [-1.909, 3.334, -8.293], [-5.763, 3.333, -8.216], [-5.761, 1.103, -7.463], [-3.824, 4.437, -7.466], [-1.916, 1.119, -7.465], [-1.923, 1.11, -5.104], [-3.846, -2.221, -5.104], [0.0, 4.442, -5.104], [0.0, 2.221, -4.318], [-1.923, -1.11, -4.318], [-3.846, 2.221, -4.318], [0.0, 2.221, -1.963], [-1.923, -1.11, -1.963], [-3.846, 2.221, -1.963], [-3.846, 0.0, -1.178], [0.0, 6.662, -1.178], [-1.923, 3.331, -1.178], [-3.846, 0.0, 1.178], [0.0, 6.662, 1.178], [-1.923, 3.331, 1.178], [-1.923, 1.11, 1.963], [-3.846, -2.221, 1.963], [0.0, 4.442, 1.963], [-1.923, 1.11, 4.318], [-3.846, -2.221, 4.318], [0.0, 4.442, 4.318], [0.0, 2.221, 5.104], [-1.923, -1.11, 5.104], [-3.846, 2.221, 5.104], [-3.855, 2.224, 7.466], [-5.778, -1.107, 7.461], [-1.931, 5.555, 7.468], [-3.856, -0.0, 8.25], [-5.773, 3.337, 8.254], [-1.926, 3.33, 8.249], [-3.845, -0.007, 10.615], [-5.777, 3.329, 10.623], [-1.925, 3.333, 10.614], [-3.845, -2.23, 11.403], [0.01, 4.435, 11.392], [-1.93, 1.114, 11.397], [-3.402, -2.107, 14.0], [-0.41, 4.754, 13.962], [-2.084, 0.619, 13.969], [-1.811, 2.806, 15.818], [-5.431, 3.643, 15.82], [-4.385, 0.174, 15.897], [-0.851, 4.011, 18.325], [-3.866, 2.345, 18.263], [-1.049, 0.486, 18.528], [-3.748, -1.129, 18.461], [-6.001, 2.312, 21.273], [-3.038, 3.853, 21.026], [-6.084, -0.96, 20.911], [-3.21, 0.701, 21.055]]}}, {"contact_face": "(001)", "contact_strains_percent": [2.7, -1.1], "area_angstrom2": 64.1, "formula": "In32Si80", "electron_barrier_eV": 0.64, "hole_barrier_eV": 0.48, "interface_energy_J_per_m2": 0.35, "k_mesh": [4, 4, 1], "largest_force_eV_per_angstrom": 0.055, "relaxation_settled": true, "thickest_mixed_layer_angstrom": 0.0, "contact_atoms": 32, "contact_atoms_over_3.6_angstrom_from_the_semiconductors": 22, "structure_from_the_learned_potential": {"lattice_angstrom": [[0.0, 6.662, 0.0], [-9.616, -3.331, 0.0], [4.408, -1.486, 39.045]], "species": ["In", "In", "In", "In", "In", "In", "In", "In", "In", "In", "Si", "Si", "Si", "Si", "Si", "Si", "Si", "Si", "Si", "Si", "Si", "Si", "Si", "Si", "Si", "Si", "Si", "Si", "Si", "Si", "Si", "Si", "Si", "Si", "Si", "Si", "Si", "Si", "Si", "Si", "Si", "Si", "Si", "Si", "Si", "Si", "Si", "Si", "Si", "Si", "Si", "Si", "Si", "Si", "Si", "Si", "Si", "Si", "Si", "Si", "Si", "Si", "Si", "Si", "Si", "Si", "Si", "Si", "Si", "Si", "Si", "Si", "Si", "Si", "Si", "Si", "Si", "Si", "Si", "Si", "Si", "Si", "Si", "Si", "Si", "Si", "Si", "Si", "Si", "Si", "In", "In", "In", "In", "In", "In", "In", "In", "In", "In", "In", "In", "In", "In", "In", "In", "In", "In", "In", "In", "In", "In"], "cartesian_positions_angstrom": [[-7.194, -0.164, -15.918], [-6.342, 3.106, -15.821], [-0.263, 0.311, -15.813], [-3.622, 0.36, -15.888], [-1.873, 3.094, -16.261], [-1.941, 5.224, -14.01], [-3.922, 2.632, -14.021], [-9.513, -0.747, -13.989], [-8.235, 1.98, -13.942], [-5.259, -1.317, -14.002], [-3.83, 2.228, -11.419], [-9.608, -1.107, -11.388], [-1.913, 5.545, -11.389], [-7.694, 2.223, -11.389], [-5.743, -1.101, -11.419], [-1.916, 3.332, -10.594], [-3.832, 0.007, -10.621], [-9.612, 3.332, -10.609], [-5.755, 3.339, -10.63], [-7.676, -0.001, -10.617], [-1.92, 3.332, -8.238], [-3.839, 0.008, -8.256], [0.002, 6.667, -8.246], [-5.766, 3.332, -8.26], [-7.679, -0.003, -8.253], [-3.845, 4.447, -7.466], [-9.607, 1.11, -7.465], [-1.919, 1.112, -7.456], [-7.686, -2.221, -7.462], [-5.762, 1.114, -7.463], [-7.693, -2.221, -5.104], [-3.846, 4.442, -5.104], [-5.77, 1.11, -5.104], [0.0, 4.442, -5.104], [-1.923, 1.11, -5.104], [-5.77, -1.11, -4.318], [-1.923, 5.552, -4.318], [-3.846, 2.221, -4.318], [-7.693, 2.221, -4.318], [0.0, 2.221, -4.318], [-5.77, -1.11, -1.963], [-1.923, 5.552, -1.963], [-3.846, 2.221, -1.963], [-7.693, 2.221, -1.963], [0.0, 2.221, -1.963], [-3.846, 0.0, -1.178], [0.0, 6.662, -1.178], [-1.923, 3.331, -1.178], [-5.77, 3.331, -1.178], [-7.693, 0.0, -1.178], [-3.846, 0.0, 1.178], [0.0, 6.662, 1.178], [-1.923, 3.331, 1.178], [-5.77, 3.331, 1.178], [-7.693, 0.0, 1.178], [-1.923, 1.11, 1.963], [-7.693, -2.221, 1.963], [0.0, 4.442, 1.963], [-3.846, 4.442, 1.963], [-5.77, 1.11, 1.963], [-1.923, 1.11, 4.318], [-7.693, -2.221, 4.318], [0.0, 4.442, 4.318], [-3.846, 4.442, 4.318], [-5.77, 1.11, 4.318], [0.0, 2.221, 5.104], [-5.77, -1.11, 5.104], [-7.693, 2.221, 5.104], [-1.923, 5.552, 5.104], [-3.846, 2.221, 5.104], [-7.697, 2.221, 7.46], [-0.008, 2.218, 7.462], [-3.851, 2.219, 7.456], [-5.776, -1.111, 7.465], [-1.928, 5.548, 7.467], [-7.705, 0.002, 8.245], [-9.618, 3.329, 8.253], [-5.77, 3.328, 8.247], [-1.933, 3.325, 8.254], [-3.852, 0.001, 8.247], [-7.706, -0.001, 10.607], [-9.629, 3.323, 10.618], [-5.775, 3.336, 10.611], [-1.939, 3.328, 10.62], [-3.856, 0.003, 10.61], [-0.02, 4.43, 11.408], [-7.697, -2.222, 11.385], [-3.858, 4.449, 11.404], [-5.787, 1.115, 11.395], [-1.93, 1.107, 11.412], [-7.2, -1.981, 13.951], [-0.478, 4.571, 13.997], [-5.982, 0.766, 13.984], [-1.713, 0.707, 13.994], [-3.868, 4.743, 14.037], [-3.862, 0.378, 16.026], [-2.138, 3.011, 15.934], [-5.585, 3.036, 15.922], [-9.011, 3.444, 15.862], [-8.163, 0.163, 16.042], [-3.47, 1.742, 18.682], [-6.655, 1.526, 18.455], [-0.344, 5.144, 18.203], [-3.378, 4.953, 18.086], [-6.499, -1.705, 18.16], [-0.232, 1.918, 18.247], [-1.707, 3.264, 20.764], [-4.846, 3.843, 20.734], [-8.286, 3.541, 20.342], [-1.843, -0.12, 20.644], [-5.117, 0.261, 20.937], [-8.342, 0.296, 20.831]]}, "structure_relaxed_in_r2scan": {"lattice_angstrom": [[0.0, 6.662, 0.0], [-9.616, -3.331, 0.0], [4.786, -1.518, 38.928]], "species": ["In", "In", "In", "In", "In", "In", "In", "In", "In", "In", "Si", "Si", "Si", "Si", "Si", "Si", "Si", "Si", "Si", "Si", "Si", "Si", "Si", "Si", "Si", "Si", "Si", "Si", "Si", "Si", "Si", "Si", "Si", "Si", "Si", "Si", "Si", "Si", "Si", "Si", "Si", "Si", "Si", "Si", "Si", "Si", "Si", "Si", "Si", "Si", "Si", "Si", "Si", "Si", "Si", "Si", "Si", "Si", "Si", "Si", "Si", "Si", "Si", "Si", "Si", "Si", "Si", "Si", "Si", "Si", "Si", "Si", "Si", "Si", "Si", "Si", "Si", "Si", "Si", "Si", "Si", "Si", "Si", "Si", "Si", "Si", "Si", "Si", "Si", "Si", "In", "In", "In", "In", "In", "In", "In", "In", "In", "In", "In", "In", "In", "In", "In", "In", "In", "In", "In", "In", "In", "In"], "cartesian_positions_angstrom": [[-7.139, -0.089, -15.826], [-6.212, 3.06, -15.81], [-0.308, 0.274, -15.801], [-3.592, 0.334, -15.89], [-1.922, 3.101, -16.167], [-1.983, 5.244, -13.968], [-3.913, 2.576, -13.967], [-9.492, -0.704, -13.993], [-8.221, 2.084, -13.94], [-5.24, -1.282, -13.975], [-3.831, 2.222, -11.373], [-9.609, -1.108, -11.39], [-1.91, 5.544, -11.361], [-7.69, 2.222, -11.379], [-5.75, -1.105, -11.398], [-1.91, 3.328, -10.583], [-3.836, -0.004, -10.606], [-9.608, 3.334, -10.607], [-5.76, 3.337, -10.617], [-7.682, -0.004, -10.617], [-1.918, 3.328, -8.23], [-3.841, 0.004, -8.244], [0.0, 6.67, -8.244], [-5.773, 3.33, -8.251], [-7.684, -0.001, -8.252], [-3.847, 4.44, -7.465], [-9.608, 1.111, -7.465], [-1.921, 1.107, -7.454], [-7.69, -2.221, -7.462], [-5.765, 1.11, -7.462], [-7.693, -2.221, -5.104], [-3.846, 4.442, -5.104], [-5.77, 1.11, -5.104], [0.0, 4.442, -5.104], [-1.923, 1.11, -5.104], [-5.77, -1.11, -4.318], [-1.923, 5.552, -4.318], [-3.846, 2.221, -4.318], [-7.693, 2.221, -4.318], [0.0, 2.221, -4.318], [-5.77, -1.11, -1.963], [-1.923, 5.552, -1.963], [-3.846, 2.221, -1.963], [-7.693, 2.221, -1.963], [0.0, 2.221, -1.963], [-3.846, 0.0, -1.178], [0.0, 6.662, -1.178], [-1.923, 3.331, -1.178], [-5.77, 3.331, -1.178], [-7.693, 0.0, -1.178], [-3.846, 0.0, 1.178], [0.0, 6.662, 1.178], [-1.923, 3.331, 1.178], [-5.77, 3.331, 1.178], [-7.693, 0.0, 1.178], [-1.923, 1.11, 1.963], [-7.693, -2.221, 1.963], [0.0, 4.442, 1.963], [-3.846, 4.442, 1.963], [-5.77, 1.11, 1.963], [-1.923, 1.11, 4.318], [-7.693, -2.221, 4.318], [0.0, 4.442, 4.318], [-3.846, 4.442, 4.318], [-5.77, 1.11, 4.318], [0.0, 2.221, 5.104], [-5.77, -1.11, 5.104], [-7.693, 2.221, 5.104], [-1.923, 5.552, 5.104], [-3.846, 2.221, 5.104], [-7.702, 2.221, 7.46], [-0.015, 2.217, 7.463], [-3.855, 2.22, 7.46], [-5.78, -1.111, 7.465], [-1.933, 5.548, 7.465], [-7.71, -0.001, 8.239], [-9.624, 3.324, 8.248], [-5.777, 3.325, 8.246], [-1.937, 3.324, 8.256], [-3.856, -0.001, 8.245], [-7.72, -0.004, 10.598], [-9.644, 3.318, 10.61], [-5.793, 3.333, 10.61], [-1.946, 3.328, 10.624], [-3.869, -0.003, 10.606], [-0.025, 4.43, 11.4], [-7.723, -2.226, 11.367], [-3.873, 4.441, 11.386], [-5.8, 1.106, 11.374], [-1.944, 1.101, 11.392], [-7.358, -1.988, 13.946], [-0.472, 4.51, 13.998], [-5.987, 0.751, 13.963], [-1.77, 0.763, 13.983], [-4.057, 4.699, 14.0], [-3.9, 0.31, 15.975], [-2.287, 3.08, 15.882], [-5.732, 3.045, 15.924], [-9.156, 3.442, 15.866], [-8.156, 0.2, 16.039], [-3.376, 1.765, 18.549], [-6.549, 1.633, 18.558], [-0.146, 5.156, 18.298], [-3.249, 5.015, 18.103], [-6.393, -1.494, 18.076], [-0.215, 1.979, 18.168], [-1.693, 3.273, 20.751], [-4.842, 3.678, 20.525], [-8.174, 3.636, 20.302], [-1.753, -0.092, 20.551], [-4.925, 0.102, 20.856], [-8.219, 0.175, 20.76]]}}, {"contact_face": "(101)", "contact_strains_percent": [4.6, -1.4], "area_angstrom2": 89.7, "formula": "In49Si112", "electron_barrier_eV": 0.77, "hole_barrier_eV": 0.35, "interface_energy_J_per_m2": 0.47, "k_mesh": [4, 4, 1], "largest_force_eV_per_angstrom": 0.061, "relaxation_settled": true, "thickest_mixed_layer_angstrom": 0.0, "contact_atoms": 49, "contact_atoms_over_3.6_angstrom_from_the_semiconductors": 35, "structure_from_the_learned_potential": {"lattice_angstrom": [[-1.923, 9.993, 0.0], [-7.693, -6.662, 0.0], [1.006, -0.569, 40.658]], "species": ["In", "In", "In", "In", "In", "In", "In", "In", "In", "In", "In", "In", "In", "In", "In", "Si", "Si", "Si", "Si", "Si", "Si", "Si", "Si", "Si", "Si", "Si", "Si", "Si", "Si", "Si", "Si", "Si", "Si", "Si", "Si", "Si", "Si", "Si", "Si", "Si", "Si", "Si", "Si", "Si", "Si", "Si", "Si", "Si", "Si", "Si", "Si", "Si", "Si", "Si", "Si", "Si", "Si", "Si", "Si", "Si", "Si", "Si", "Si", "Si", "Si", "Si", "Si", "Si", "Si", "Si", "Si", "Si", "Si", "Si", "Si", "Si", "Si", "Si", "Si", "Si", "Si", "Si", "Si", "Si", "Si", "Si", "Si", "Si", "Si", "Si", "Si", "Si", "Si", "Si", "Si", "Si", "Si", "Si", "Si", "Si", "Si", "Si", "Si", "Si", "Si", "Si", "Si", "Si", "Si", "Si", "Si", "Si", "Si", "Si", "Si", "Si", "Si", "Si", "Si", "Si", "Si", "Si", "Si", "Si", "Si", "Si", "Si", "In", "In", "In", "In", "In", "In", "In", "In", "In", "In", "In", "In", "In", "In", "In", "In", "In", "In", "In", "In", "In", "In", "In", "In", "In", "In", "In", "In", "In", "In", "In", "In", "In", "In"], "cartesian_positions_angstrom": [[-5.858, 6.509, -16.842], [-6.198, 3.482, -17.152], [-6.751, -2.468, -16.505], [-2.004, 7.12, -15.958], [-0.367, 0.149, -15.781], [-1.839, 3.061, -15.878], [-3.61, 0.367, -15.818], [-6.744, 0.54, -15.662], [-7.446, 2.88, -14.029], [-2.192, -1.653, -14.001], [-5.321, -1.568, -13.963], [-6.994, -4.318, -13.992], [-2.616, 5.258, -13.929], [-4.302, 2.652, -13.998], [-5.703, 5.519, -14.01], [-7.675, 2.27, -11.443], [-7.663, -4.418, -11.417], [-1.908, -1.13, -11.413], [-1.944, 5.543, -11.41], [-5.744, -1.131, -11.395], [-3.861, 2.23, -11.408], [-5.76, 5.568, -11.345], [-7.687, 0.019, -10.71], [-9.606, 3.344, -10.648], [-1.919, 3.327, -10.634], [-3.83, 0.002, -10.634], [-5.762, -3.329, -10.557], [-3.834, 6.667, -10.561], [-5.764, 3.34, -10.571], [-7.69, 0.006, -8.309], [-1.922, 10.0, -8.27], [-1.914, 3.326, -8.263], [-3.838, 0.006, -8.262], [-5.765, -3.326, -8.214], [-3.836, 6.665, -8.217], [-5.767, 3.333, -8.224], [-1.907, 7.781, -7.469], [-7.695, -2.208, -7.469], [-5.77, 1.104, -7.47], [-3.835, 4.437, -7.458], [-7.695, 4.44, -7.456], [-1.917, 1.111, -7.463], [-3.838, -2.211, -7.454], [-7.693, -2.221, -5.104], [-1.923, 7.773, -5.104], [-5.77, 1.11, -5.104], [-7.693, 4.442, -5.104], [-1.923, 1.11, -5.104], [-3.846, 4.442, -5.104], [-3.846, -2.221, -5.104], [-5.77, -1.11, -4.318], [-7.693, 2.221, -4.318], [-3.846, 2.221, -4.318], [-5.77, 5.552, -4.318], [-7.693, -4.442, -4.318], [-1.923, 5.552, -4.318], [-1.923, -1.11, -4.318], [-5.77, -1.11, -1.963], [-7.693, 2.221, -1.963], [-3.846, 2.221, -1.963], [-5.77, 5.552, -1.963], [-7.693, -4.442, -1.963], [-1.923, 5.552, -1.963], [-1.923, -1.11, -1.963], [-3.846, 0.0, -1.178], [-5.77, 3.331, -1.178], [-1.923, 3.331, -1.178], [-3.846, 6.662, -1.178], [-5.77, -3.331, -1.178], [-7.693, 0.0, -1.178], [-1.923, 9.993, -1.178], [-3.846, 0.0, 1.178], [-5.77, 3.331, 1.178], [-1.923, 3.331, 1.178], [-3.846, 6.662, 1.178], [-5.77, -3.331, 1.178], [-7.693, 0.0, 1.178], [-1.923, 9.993, 1.178], [-1.923, 1.11, 1.963], [-3.846, 4.442, 1.963], [-7.693, -2.221, 1.963], [-1.923, 7.773, 1.963], [-3.846, -2.221, 1.963], [-5.77, 1.11, 1.963], [-7.693, 4.442, 1.963], [-1.923, 1.11, 4.318], [-3.846, 4.442, 4.318], [-7.693, -2.221, 4.318], [-1.923, 7.773, 4.318], [-3.846, -2.221, 4.318], [-5.77, 1.11, 4.318], [-7.693, 4.442, 4.318], [-7.693, -4.442, 5.104], [-1.923, 5.552, 5.104], [-5.77, -1.11, 5.104], [-7.693, 2.221, 5.104], [-1.923, -1.11, 5.104], [-3.846, 2.221, 5.104], [-5.77, 5.552, 5.104], [-7.707, -4.44, 7.457], [-7.7, 2.209, 7.459], [-5.765, 5.554, 7.458], [-3.846, 2.208, 7.463], [-5.773, -1.1, 7.465], [-1.943, -1.116, 7.466], [-1.931, 5.552, 7.473], [-5.77, 3.326, 8.213], [-1.935, 9.986, 8.213], [-5.776, -3.329, 8.208], [-7.7, -0.008, 8.277], [-3.85, 6.666, 8.282], [-1.938, 3.331, 8.266], [-3.854, -0.003, 8.299], [-5.769, 3.333, 10.558], [-1.937, 9.979, 10.555], [-5.786, -3.331, 10.547], [-7.703, -0.006, 10.656], [-3.865, 6.668, 10.664], [-1.945, 3.324, 10.639], [-3.86, -0.008, 10.692], [-7.703, 4.436, 11.295], [-1.926, 7.787, 11.426], [-3.876, 4.44, 11.429], [-7.698, -2.252, 11.399], [-5.788, 1.141, 11.418], [-1.906, 1.097, 11.412], [-3.898, -2.248, 11.437], [-7.661, 4.463, 13.92], [-9.244, 1.674, 14.01], [-4.443, 4.538, 14.027], [-7.506, -2.887, 13.959], [-1.235, 0.998, 13.975], [-5.952, 1.704, 13.998], [-4.347, -2.752, 14.008], [-1.757, 5.55, 15.398], [-3.767, -0.048, 15.266], [-4.558, 2.915, 16.604], [-7.452, 1.015, 16.52], [-4.343, 6.832, 16.271], [-2.784, 9.38, 16.794], [-6.189, -1.927, 16.538], [-1.462, 2.602, 16.593], [-7.579, 4.188, 16.812], [-1.674, 0.941, 19.587], [-4.284, 0.156, 18.19], [-2.942, 7.35, 19.42], [-6.839, -3.793, 18.852], [-5.295, 5.244, 18.608], [-2.276, 4.246, 19.206], [-8.296, 2.782, 19.414], [-5.028, 2.437, 20.087], [-7.405, -0.315, 19.289], [0.136, 0.781, 22.12], [-1.946, -1.522, 22.222], [0.007, 8.023, 22.197], [-4.179, -2.131, 20.097], [-2.306, 5.726, 22.14], [0.566, 4.355, 21.623], [-6.657, 4.977, 21.44], [-2.407, 2.68, 22.151], [-4.643, 0.087, 22.18]]}, "structure_relaxed_in_r2scan": {"lattice_angstrom": [[-1.923, 9.993, 0.0], [-7.693, -6.662, 0.0], [1.015, -0.515, 40.64]], "species": ["In", "In", "In", "In", "In", "In", "In", "In", "In", "In", "In", "In", "In", "In", "In", "Si", "Si", "Si", "Si", "Si", "Si", "Si", "Si", "Si", "Si", "Si", "Si", "Si", "Si", "Si", "Si", "Si", "Si", "Si", "Si", "Si", "Si", "Si", "Si", "Si", "Si", "Si", "Si", "Si", "Si", "Si", "Si", "Si", "Si", "Si", "Si", "Si", "Si", "Si", "Si", "Si", "Si", "Si", "Si", "Si", "Si", "Si", "Si", "Si", "Si", "Si", "Si", "Si", "Si", "Si", "Si", "Si", "Si", "Si", "Si", "Si", "Si", "Si", "Si", "Si", "Si", "Si", "Si", "Si", "Si", "Si", "Si", "Si", "Si", "Si", "Si", "Si", "Si", "Si", "Si", "Si", "Si", "Si", "Si", "Si", "Si", "Si", "Si", "Si", "Si", "Si", "Si", "Si", "Si", "Si", "Si", "Si", "Si", "Si", "Si", "Si", "Si", "Si", "Si", "Si", "Si", "Si", "Si", "Si", "Si", "Si", "Si", "In", "In", "In", "In", "In", "In", "In", "In", "In", "In", "In", "In", "In", "In", "In", "In", "In", "In", "In", "In", "In", "In", "In", "In", "In", "In", "In", "In", "In", "In", "In", "In", "In", "In"], "cartesian_positions_angstrom": [[-5.732, 6.683, -16.758], [-6.211, 3.599, -16.934], [-6.804, -2.562, -16.45], [-1.934, 7.155, -15.923], [-0.316, 0.172, -15.836], [-1.989, 3.151, -15.989], [-3.547, 0.311, -15.81], [-6.653, 0.547, -15.714], [-7.451, 2.825, -13.997], [-2.141, -1.655, -13.98], [-5.316, -1.569, -13.955], [-7.02, -4.372, -13.964], [-2.694, 5.273, -13.885], [-4.292, 2.624, -13.987], [-5.739, 5.499, -13.97], [-7.689, 2.257, -11.425], [-7.674, -4.428, -11.401], [-1.916, -1.138, -11.392], [-1.95, 5.544, -11.394], [-5.754, -1.149, -11.385], [-3.873, 2.223, -11.394], [-5.768, 5.564, -11.307], [-7.693, 0.006, -10.711], [-9.615, 3.337, -10.637], [-1.928, 3.324, -10.636], [-3.84, -0.01, -10.638], [-5.776, -3.338, -10.542], [-3.838, 6.662, -10.546], [-5.776, 3.33, -10.567], [-7.691, 0.0, -8.31], [-1.93, 9.992, -8.265], [-1.92, 3.318, -8.264], [-3.844, 0.005, -8.264], [-5.769, -3.33, -8.202], [-3.843, 6.66, -8.205], [-5.774, 3.332, -8.218], [-1.907, 7.773, -7.47], [-7.701, -2.212, -7.471], [-5.775, 1.1, -7.473], [-3.839, 4.432, -7.457], [-7.703, 4.436, -7.454], [-1.922, 1.106, -7.464], [-3.843, -2.212, -7.453], [-7.693, -2.221, -5.104], [-1.923, 7.773, -5.104], [-5.77, 1.11, -5.104], [-7.693, 4.442, -5.104], [-1.923, 1.11, -5.104], [-3.846, 4.442, -5.104], [-3.846, -2.221, -5.104], [-5.77, -1.11, -4.318], [-7.693, 2.221, -4.318], [-3.846, 2.221, -4.318], [-5.77, 5.552, -4.318], [-7.693, -4.442, -4.318], [-1.923, 5.552, -4.318], [-1.923, -1.11, -4.318], [-5.77, -1.11, -1.963], [-7.693, 2.221, -1.963], [-3.846, 2.221, -1.963], [-5.77, 5.552, -1.963], [-7.693, -4.442, -1.963], [-1.923, 5.552, -1.963], [-1.923, -1.11, -1.963], [-3.846, 0.0, -1.178], [-5.77, 3.331, -1.178], [-1.923, 3.331, -1.178], [-3.846, 6.662, -1.178], [-5.77, -3.331, -1.178], [-7.693, 0.0, -1.178], [-1.923, 9.993, -1.178], [-3.846, 0.0, 1.178], [-5.77, 3.331, 1.178], [-1.923, 3.331, 1.178], [-3.846, 6.662, 1.178], [-5.77, -3.331, 1.178], [-7.693, 0.0, 1.178], [-1.923, 9.993, 1.178], [-1.923, 1.11, 1.963], [-3.846, 4.442, 1.963], [-7.693, -2.221, 1.963], [-1.923, 7.773, 1.963], [-3.846, -2.221, 1.963], [-5.77, 1.11, 1.963], [-7.693, 4.442, 1.963], [-1.923, 1.11, 4.318], [-3.846, 4.442, 4.318], [-7.693, -2.221, 4.318], [-1.923, 7.773, 4.318], [-3.846, -2.221, 4.318], [-5.77, 1.11, 4.318], [-7.693, 4.442, 4.318], [-7.693, -4.442, 5.104], [-1.923, 5.552, 5.104], [-5.77, -1.11, 5.104], [-7.693, 2.221, 5.104], [-1.923, -1.11, 5.104], [-3.846, 2.221, 5.104], [-5.77, 5.552, 5.104], [-7.708, -4.442, 7.457], [-7.694, 2.204, 7.458], [-5.76, 5.555, 7.458], [-3.843, 2.206, 7.467], [-5.768, -1.106, 7.469], [-1.938, -1.119, 7.469], [-1.928, 5.549, 7.475], [-5.768, 3.327, 8.212], [-1.928, 9.983, 8.207], [-5.774, -3.338, 8.207], [-7.694, -0.014, 8.274], [-3.843, 6.662, 8.286], [-1.935, 3.329, 8.272], [-3.847, -0.006, 8.297], [-5.763, 3.335, 10.558], [-1.934, 9.967, 10.549], [-5.793, -3.343, 10.549], [-7.705, -0.012, 10.652], [-3.866, 6.653, 10.67], [-1.935, 3.326, 10.645], [-3.85, -0.012, 10.691], [-7.704, 4.42, 11.299], [-1.93, 7.776, 11.418], [-3.869, 4.426, 11.437], [-7.69, -2.249, 11.406], [-5.786, 1.138, 11.38], [-1.891, 1.098, 11.392], [-3.899, -2.255, 11.414], [-7.645, 4.48, 13.938], [-9.272, 1.656, 14.002], [-4.445, 4.525, 14.042], [-7.492, -2.886, 13.976], [-1.21, 0.972, 13.939], [-5.985, 1.639, 13.957], [-4.32, -2.758, 13.976], [-1.804, 5.416, 15.523], [-3.732, 0.008, 15.209], [-4.624, 2.836, 16.584], [-7.513, 0.978, 16.408], [-4.374, 6.902, 16.246], [-2.765, 9.333, 16.89], [-6.045, -1.799, 16.47], [-1.496, 2.456, 16.516], [-7.593, 4.147, 16.84], [-1.582, 1.052, 19.544], [-4.058, 0.011, 18.162], [-3.002, 7.264, 19.45], [-6.894, -3.677, 18.705], [-5.343, 5.282, 18.602], [-2.35, 4.239, 19.002], [-8.287, 2.757, 19.467], [-5.055, 2.393, 19.782], [-7.542, -0.361, 19.113], [0.096, 0.889, 22.092], [-1.942, -1.463, 22.136], [0.136, 8.098, 22.218], [-4.226, -2.121, 20.156], [-2.16, 5.724, 22.134], [0.75, 4.645, 21.669], [-6.629, 5.082, 21.598], [-2.552, 2.747, 21.985], [-4.525, 0.324, 22.13]]}}, {"contact_face": "(101)", "contact_strains_percent": [4.6, -1.4], "area_angstrom2": 89.7, "formula": "In49Si112", "electron_barrier_eV": 0.81, "hole_barrier_eV": 0.3, "interface_energy_J_per_m2": 0.46, "k_mesh": [4, 4, 1], "largest_force_eV_per_angstrom": 0.081, "relaxation_settled": true, "thickest_mixed_layer_angstrom": 0.0, "contact_atoms": 49, "contact_atoms_over_3.6_angstrom_from_the_semiconductors": 35, "structure_from_the_learned_potential": {"lattice_angstrom": [[-1.923, 9.993, 0.0], [-7.693, -6.662, 0.0], [0.848, -2.299, 40.694]], "species": ["In", "In", "In", "In", "In", "In", "In", "In", "In", "In", "In", "In", "In", "In", "In", "In", "Si", "Si", "Si", "Si", "Si", "Si", "Si", "Si", "Si", "Si", "Si", "Si", "Si", "Si", "Si", "Si", "Si", "Si", "Si", "Si", "Si", "Si", "Si", "Si", "Si", "Si", "Si", "Si", "Si", "Si", "Si", "Si", "Si", "Si", "Si", "Si", "Si", "Si", "Si", "Si", "Si", "Si", "Si", "Si", "Si", "Si", "Si", "Si", "Si", "Si", "Si", "Si", "Si", "Si", "Si", "Si", "Si", "Si", "Si", "Si", "Si", "Si", "Si", "Si", "Si", "Si", "Si", "Si", "Si", "Si", "Si", "Si", "Si", "Si", "Si", "Si", "Si", "Si", "Si", "Si", "Si", "Si", "Si", "Si", "Si", "Si", "Si", "Si", "Si", "Si", "Si", "Si", "Si", "Si", "Si", "Si", "Si", "Si", "Si", "Si", "Si", "Si", "Si", "Si", "Si", "Si", "Si", "Si", "Si", "Si", "Si", "Si", "In", "In", "In", "In", "In", "In", "In", "In", "In", "In", "In", "In", "In", "In", "In", "In", "In", "In", "In", "In", "In", "In", "In", "In", "In", "In", "In", "In", "In", "In", "In", "In", "In"], "cartesian_positions_angstrom": [[-1.773, -0.728, -16.816], [-3.541, 5.239, -16.567], [-4.829, -3.303, -16.512], [-4.885, 0.177, -16.744], [-2.26, 2.441, -16.592], [-6.796, -5.706, -16.59], [-8.669, 0.739, -16.68], [-5.747, 3.271, -15.315], [-7.724, -2.227, -15.336], [-0.466, 1.704, -13.98], [-5.283, 6.039, -13.998], [-8.314, 2.358, -14.017], [-3.646, 1.575, -14.007], [-5.166, -1.204, -14.042], [-2.122, 6.211, -13.992], [-1.954, -1.142, -13.9], [-1.923, 5.584, -11.412], [-7.718, 2.246, -11.426], [-5.732, -1.102, -11.439], [-7.703, -4.454, -11.408], [-3.839, 2.189, -11.426], [-5.73, 5.577, -11.427], [-1.913, -1.099, -11.286], [-5.763, 3.336, -10.688], [-7.672, 0.012, -10.657], [-1.928, 3.343, -10.654], [-5.762, -3.328, -10.664], [-3.848, 0.002, -10.556], [-3.832, 6.666, -10.553], [-9.603, 3.347, -10.549], [-5.77, 3.338, -8.293], [-7.68, 0.003, -8.276], [-5.77, -3.327, -8.281], [-1.921, 3.342, -8.274], [-3.847, 0.007, -8.215], [-3.841, 6.659, -8.212], [-9.607, 3.336, -8.208], [-7.689, -2.216, -7.475], [-3.847, 4.432, -7.466], [-5.774, 1.126, -7.464], [-7.68, 4.453, -7.465], [-1.919, 1.125, -7.456], [-3.85, -2.222, -7.458], [-1.909, 7.77, -7.458], [-7.693, -2.221, -5.104], [-1.923, 7.773, -5.104], [-5.77, 1.11, -5.104], [-7.693, 4.442, -5.104], [-1.923, 1.11, -5.104], [-3.846, 4.442, -5.104], [-3.846, -2.221, -5.104], [-5.77, -1.11, -4.318], [-7.693, 2.221, -4.318], [-3.846, 2.221, -4.318], [-5.77, 5.552, -4.318], [-7.693, -4.442, -4.318], [-1.923, 5.552, -4.318], [-1.923, -1.11, -4.318], [-5.77, -1.11, -1.963], [-7.693, 2.221, -1.963], [-3.846, 2.221, -1.963], [-5.77, 5.552, -1.963], [-7.693, -4.442, -1.963], [-1.923, 5.552, -1.963], [-1.923, -1.11, -1.963], [-3.846, 0.0, -1.178], [-5.77, 3.331, -1.178], [-1.923, 3.331, -1.178], [-3.846, 6.662, -1.178], [-5.77, -3.331, -1.178], [-7.693, 0.0, -1.178], [-1.923, 9.993, -1.178], [-3.846, 0.0, 1.178], [-5.77, 3.331, 1.178], [-1.923, 3.331, 1.178], [-3.846, 6.662, 1.178], [-5.77, -3.331, 1.178], [-7.693, 0.0, 1.178], [-1.923, 9.993, 1.178], [-1.923, 1.11, 1.963], [-3.846, 4.442, 1.963], [-7.693, -2.221, 1.963], [-1.923, 7.773, 1.963], [-3.846, -2.221, 1.963], [-5.77, 1.11, 1.963], [-7.693, 4.442, 1.963], [-1.923, 1.11, 4.318], [-3.846, 4.442, 4.318], [-7.693, -2.221, 4.318], [-1.923, 7.773, 4.318], [-3.846, -2.221, 4.318], [-5.77, 1.11, 4.318], [-7.693, 4.442, 4.318], [-7.693, -4.442, 5.104], [-1.923, 5.552, 5.104], [-5.77, -1.11, 5.104], [-7.693, 2.221, 5.104], [-1.923, -1.11, 5.104], [-3.846, 2.221, 5.104], [-5.77, 5.552, 5.104], [-5.779, -1.106, 7.454], [-5.77, 5.54, 7.455], [-1.92, 5.538, 7.471], [-1.923, -1.114, 7.454], [-7.698, 2.213, 7.468], [-7.71, -4.444, 7.471], [-3.847, 2.232, 7.468], [-3.849, 6.656, 8.217], [-3.848, 0.001, 8.216], [-5.773, -3.332, 8.216], [-7.697, -0.004, 8.273], [-9.618, 3.325, 8.262], [-5.777, 3.325, 8.268], [-1.93, 3.329, 8.317], [-3.857, 6.655, 10.556], [-3.857, -0.003, 10.554], [-5.777, -3.335, 10.56], [-7.688, -0.001, 10.647], [-7.7, -6.678, 10.633], [-5.787, 3.327, 10.642], [-1.936, 3.324, 10.72], [-3.858, -2.225, 11.333], [-1.949, 7.744, 11.407], [-7.667, -2.225, 11.423], [-5.747, 1.102, 11.431], [-1.941, 1.062, 11.417], [-7.709, 4.461, 11.408], [-3.886, 4.465, 11.421], [-3.831, -2.191, 13.984], [-2.554, 7.584, 13.992], [-2.129, 0.37, 13.946], [-7.578, 5.1, 13.989], [-7.056, -2.042, 13.992], [-5.358, 0.625, 14.018], [-4.397, 4.99, 13.982], [-7.821, 0.556, 15.782], [-1.972, 4.739, 15.628], [-9.409, 3.367, 15.794], [-6.064, 3.169, 15.812], [-3.185, 2.027, 16.011], [-6.963, -3.53, 16.633], [-3.876, 6.075, 17.802], [-4.296, -2.331, 16.935], [-1.16, 1.958, 18.682], [-6.094, -1.542, 20.194], [-3.64, 0.102, 18.416], [-2.561, 8.71, 18.468], [-7.714, 3.941, 18.442], [-6.187, 6.068, 19.94], [-1.085, 5.217, 18.524], [-6.748, 0.945, 18.537], [-4.486, 3.222, 18.582], [-1.254, 3.787, 21.312], [-5.656, 0.147, 22.592], [-3.547, 1.733, 21.167], [-0.14, 0.465, 21.276], [-6.182, -3.931, 22.472], [-2.644, -1.434, 21.123], [-1.268, 7.215, 21.11], [-6.606, 2.967, 21.303], [-4.024, 5.086, 21.827]]}, "structure_relaxed_in_r2scan": {"lattice_angstrom": [[-1.923, 9.993, 0.0], [-7.693, -6.662, 0.0], [0.851, -2.438, 40.68]], "species": ["In", "In", "In", "In", "In", "In", "In", "In", "In", "In", "In", "In", "In", "In", "In", "In", "Si", "Si", "Si", "Si", "Si", "Si", "Si", "Si", "Si", "Si", "Si", "Si", "Si", "Si", "Si", "Si", "Si", "Si", "Si", "Si", "Si", "Si", "Si", "Si", "Si", "Si", "Si", "Si", "Si", "Si", "Si", "Si", "Si", "Si", "Si", "Si", "Si", "Si", "Si", "Si", "Si", "Si", "Si", "Si", "Si", "Si", "Si", "Si", "Si", "Si", "Si", "Si", "Si", "Si", "Si", "Si", "Si", "Si", "Si", "Si", "Si", "Si", "Si", "Si", "Si", "Si", "Si", "Si", "Si", "Si", "Si", "Si", "Si", "Si", "Si", "Si", "Si", "Si", "Si", "Si", "Si", "Si", "Si", "Si", "Si", "Si", "Si", "Si", "Si", "Si", "Si", "Si", "Si", "Si", "Si", "Si", "Si", "Si", "Si", "Si", "Si", "Si", "Si", "Si", "Si", "Si", "Si", "Si", "Si", "Si", "Si", "Si", "In", "In", "In", "In", "In", "In", "In", "In", "In", "In", "In", "In", "In", "In", "In", "In", "In", "In", "In", "In", "In", "In", "In", "In", "In", "In", "In", "In", "In", "In", "In", "In", "In"], "cartesian_positions_angstrom": [[-1.762, -0.638, -16.813], [-3.602, 5.144, -16.493], [-4.909, -3.291, -16.465], [-4.862, 0.281, -16.721], [-2.105, 2.505, -16.551], [-6.765, -5.704, -16.584], [-8.77, 0.743, -16.64], [-5.82, 3.164, -15.311], [-7.714, -2.171, -15.309], [-0.45, 1.672, -13.93], [-5.274, 6.056, -13.983], [-8.386, 2.336, -13.967], [-3.596, 1.622, -14.004], [-5.133, -1.194, -14.016], [-2.151, 6.192, -13.969], [-1.946, -1.136, -13.898], [-1.926, 5.571, -11.406], [-7.725, 2.229, -11.409], [-5.735, -1.104, -11.421], [-7.69, -4.455, -11.387], [-3.834, 2.184, -11.415], [-5.736, 5.559, -11.426], [-1.922, -1.113, -11.272], [-5.766, 3.321, -10.695], [-7.678, 0.002, -10.656], [-1.924, 3.332, -10.654], [-5.749, -3.333, -10.664], [-3.849, -0.002, -10.551], [-3.837, 6.648, -10.552], [-9.609, 3.336, -10.545], [-5.766, 3.329, -8.301], [-7.679, -0.004, -8.278], [-5.769, -3.335, -8.282], [-1.925, 3.343, -8.275], [-3.849, 0.003, -8.207], [-3.845, 6.656, -8.21], [-9.612, 3.332, -8.205], [-7.687, -2.221, -7.477], [-3.85, 4.43, -7.466], [-5.776, 1.12, -7.466], [-7.677, 4.442, -7.47], [-1.92, 1.124, -7.459], [-3.853, -2.227, -7.458], [-1.909, 7.763, -7.46], [-7.693, -2.221, -5.104], [-1.923, 7.773, -5.104], [-5.77, 1.11, -5.104], [-7.693, 4.442, -5.104], [-1.923, 1.11, -5.104], [-3.846, 4.442, -5.104], [-3.846, -2.221, -5.104], [-5.77, -1.11, -4.318], [-7.693, 2.221, -4.318], [-3.846, 2.221, -4.318], [-5.77, 5.552, -4.318], [-7.693, -4.442, -4.318], [-1.923, 5.552, -4.318], [-1.923, -1.11, -4.318], [-5.77, -1.11, -1.963], [-7.693, 2.221, -1.963], [-3.846, 2.221, -1.963], [-5.77, 5.552, -1.963], [-7.693, -4.442, -1.963], [-1.923, 5.552, -1.963], [-1.923, -1.11, -1.963], [-3.846, 0.0, -1.178], [-5.77, 3.331, -1.178], [-1.923, 3.331, -1.178], [-3.846, 6.662, -1.178], [-5.77, -3.331, -1.178], [-7.693, 0.0, -1.178], [-1.923, 9.993, -1.178], [-3.846, 0.0, 1.178], [-5.77, 3.331, 1.178], [-1.923, 3.331, 1.178], [-3.846, 6.662, 1.178], [-5.77, -3.331, 1.178], [-7.693, 0.0, 1.178], [-1.923, 9.993, 1.178], [-1.923, 1.11, 1.963], [-3.846, 4.442, 1.963], [-7.693, -2.221, 1.963], [-1.923, 7.773, 1.963], [-3.846, -2.221, 1.963], [-5.77, 1.11, 1.963], [-7.693, 4.442, 1.963], [-1.923, 1.11, 4.318], [-3.846, 4.442, 4.318], [-7.693, -2.221, 4.318], [-1.923, 7.773, 4.318], [-3.846, -2.221, 4.318], [-5.77, 1.11, 4.318], [-7.693, 4.442, 4.318], [-7.693, -4.442, 5.104], [-1.923, 5.552, 5.104], [-5.77, -1.11, 5.104], [-7.693, 2.221, 5.104], [-1.923, -1.11, 5.104], [-3.846, 2.221, 5.104], [-5.77, 5.552, 5.104], [-5.78, -1.103, 7.454], [-5.775, 5.543, 7.456], [-1.918, 5.542, 7.471], [-1.919, -1.105, 7.455], [-7.696, 2.219, 7.469], [-7.71, -4.443, 7.47], [-3.843, 2.234, 7.47], [-3.848, 6.66, 8.208], [-3.85, 0.003, 8.206], [-5.778, -3.33, 8.206], [-7.698, 0.004, 8.271], [-9.612, 3.33, 8.264], [-5.777, 3.325, 8.266], [-1.925, 3.332, 8.31], [-3.844, 6.659, 10.549], [-3.856, 0.006, 10.543], [-5.774, -3.332, 10.547], [-7.683, 0.004, 10.648], [-7.701, -6.668, 10.635], [-5.776, 3.332, 10.638], [-1.93, 3.33, 10.709], [-3.846, -2.22, 11.295], [-1.94, 7.756, 11.391], [-7.665, -2.223, 11.398], [-5.742, 1.107, 11.412], [-1.944, 1.076, 11.395], [-7.701, 4.464, 11.382], [-3.871, 4.465, 11.402], [-3.826, -2.214, 13.933], [-2.537, 7.616, 13.974], [-2.176, 0.388, 13.911], [-7.585, 5.08, 13.96], [-7.021, -2.029, 13.952], [-5.352, 0.622, 13.994], [-4.375, 4.981, 13.946], [-7.798, 0.597, 15.764], [-1.917, 4.788, 15.594], [-9.516, 3.414, 15.829], [-6.032, 3.256, 15.888], [-3.169, 2.042, 16.066], [-6.996, -3.537, 16.622], [-3.777, 6.063, 17.826], [-4.252, -2.453, 16.902], [-1.25, 1.963, 18.709], [-6.03, -1.578, 20.03], [-3.733, 0.038, 18.422], [-2.559, 8.73, 18.529], [-7.721, 4.041, 18.413], [-6.069, 6.106, 20.017], [-1.01, 5.172, 18.568], [-6.797, 1.02, 18.56], [-4.431, 3.236, 18.647], [-1.281, 3.764, 21.35], [-5.808, 0.041, 22.538], [-3.609, 1.674, 21.227], [-0.081, 0.503, 21.224], [-6.162, -3.852, 22.404], [-2.628, -1.37, 21.253], [-1.324, 7.174, 21.124], [-6.645, 2.943, 21.247], [-4.071, 4.963, 21.957]]}}], "run_times": ["structure search with the learned potential PET-MAD, 8 runs (68 to 161 atoms): 234 to 1,198 s each on 16 vCPUs (AMD EPYC, Intel Xeon).", "r²SCAN relaxation in our DFT code, 4 runs (68 to 161 atoms): 32 to 278 s each on 16 vCPUs (AMD EPYC, Intel Xeon).", "r²SCAN single point in our DFT code (68 atoms): 122 s on 16 vCPUs (AMD EPYC).", "r²SCAN single point in our DFT code, 3 runs (112 to 161 atoms): 63 to 171 s each on 16 vCPUs (AMD EPYC)."]}